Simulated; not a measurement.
{"material": "Ni(001) on TaN-ended TaN(11−21) (ε-TaN structure)", "family": "metal films on conducting carbides and nitrides", "design": {"metal": "Ni(001)", "substrate": "epsilon-TaN(11-21):TaN"}, "interface": "Ni(001) on TaN-ended TaN(11−21) (ε-TaN structure)", "metal_structure": "fcc", "model": "A clean film on a clean face, at 0 K. It is strained to a common cell with at least six of its atoms to a layer, and never to a smaller one or a multiple of that, even where the two lattices match, so it usually meets the face at many different sites. The work of adhesion is the work to part them, or twice the metal's surface energy if that is less. The contact angle follows from it by the Young–Dupré equation.", "method": "r²SCAN+rVV10 with PAW at 450 eV, in the DFT code. The learned potential PET-MAD searched for the face's reconstruction and the film's placing, and DFT relaxed the lowest that it found, with the ceramic's lower half held and the film's outer layers rigid. There is no dipole correction. Each material's crystal and surface energy, and an insulator's band edges, were calculated once beforehand, and aren't among this design's timed runs.", "check_against_measurements": {"summary": "The work of adhesion was compared with published wetting, mostly read at second hand (Samsonov 1980, Xiao 1996, Nicholas 1998, Frage 2002, and others). Nearly all is of liquid drops, whose works were divided by 0.78, the median ratio of the liquids' measured tensions to the calculated surface energies. Only six pairs on these crystals were scored, too few for a verdict. Changes between Ag, Cu, Co and Ni on TiN were 0.89 J/m² off, against 1.68 for predicting none. The one change of substrate was 2.7 J/m² off, against a single doubtful angle for Co on ZrN, so the least change is supported only for a change of metal. On TiN and TiC, Ag, Cu, Co and Sn came out 0.5 to 1.2 J/m² too high. Pairs that reacted in the laboratory or were disputed were left out, though some are allowed here, such as Co on TiC. The angle was not scored, and the height is unchecked. Those six are all on the rock salt structure. Two that were found later, Cu on Mo₂C and Ag on Ti₂SnC, were missed by 0.1 and 0.2 J/m². The second was calculated to wet fully, so its value is just twice silver's surface energy. The other structures are unchecked, as are films of Sb, Bi and compounds.", "properties": {"work of adhesion": {"bar": "missed, with an error in a change of 1.30 J/m² where at most 0.45 was allowed, on 4 independent changes where 8 were needed", "least_change_taken_as_resolved": "1.5 J/m²"}}}, "warnings": ["This face's ending names its highest atoms, or an ionic crystal's highest cation, which needn't make up its whole outer plane.", "The pair was screened for reactions by a potential with no spin, which can miss this metal's."], "work_of_adhesion_J_per_m2": 3.57, "work_to_part_J_per_m2": 3.57, "work_to_part_before_sides_relax_J_per_m2": 4.25, "work_to_part_by_PET_MAD_J_per_m2": 3.28, "given_back_as_sides_relax_J_per_m2": {"film": 0.47, "ceramic": 0.22}, "contact_angle_degrees": 77, "metal_surface_energy_J_per_m2": 2.91, "ceramic_surface_energy_mean_of_both_faces_J_per_m2": 3.29, "first_layer_above_highest_ceramic_atom_angstrom": 1.82, "first_layer_to_nearest_ceramic_atom": {"Ni–Ta": {"least_angstrom": 2.29, "mean_angstrom": 2.57, "film_atoms": 17, "film_atoms_near_the_least": 10, "near_means_within_angstrom": 0.35}, "Ni–N": {"least_angstrom": 1.99, "mean_angstrom": 2.46, "film_atoms": 17, "film_atoms_near_the_least": 10, "near_means_within_angstrom": 0.35}}, "in_the_top_angstrom_of_a_cell_of_the_bare_face": "3 N and 3 Ta", "area_angstrom2": 105.0, "film_principal_strains": [0.0293, -0.0012], "angle_as_laid_between_film_shortest_in_plane_bond_and_face_shortest_repeat_degrees": 7.9, "k_mesh": [3, 2, 1], "crystals": ["TaN is indexed in P-62m, with a = 5.189 Å, c = 2.904 Å, as DFT relaxed it. It started from the Crystallography Open Database's entry 2106407, which PET-MAD relaxed first."], "structure_relaxed_by_PET_MAD": {"cell_angstrom": [[-6.792, 5.886, 0.0], [-4.255, -11.772, 0.0], [0.0, 0.0, 26.981]], "elements": ["Ta", "Ta", "Ta", "N", "N", "N", "N", "N", "N", "N", "N", "N", "Ta", "Ta", "Ta", "Ta", "Ta", "Ta", "Ta", "Ta", "Ta", "N", "N", "N", "N", "N", "N", "N", "N", "N", "Ta", "Ta", "Ta", "Ta", "Ta", "Ta", "Ta", "Ta", "Ta", "N", "N", "N", "N", "N", "N", "N", "N", "N", "Ta", "Ta", "Ta", "Ta", "Ta", "Ta", "Ta", "Ta", "Ta", "N", "N", "N", "N", "N", "N", "N", "N", "N", "Ta", "Ta", "Ta", "Ta", "Ta", "Ta", "Ta", "Ta", "Ta", "N", "N", "N", "N", "N", "N", "N", "N", "N", "Ta", "Ta", "Ta", "Ta", "Ta", "Ta", "Ni", "Ni", "Ni", "Ni", "Ni", "Ni", "Ni", "Ni", "Ni", "Ni", "Ni", "Ni", "Ni", "Ni", "Ni", "Ni", "Ni", "Ni", "Ni", "Ni", "Ni", "Ni", "Ni", "Ni", "Ni", "Ni", "Ni", "Ni", "Ni", "Ni", "Ni", "Ni", "Ni", "Ni", "Ni", "Ni", "Ni", "Ni", "Ni", "Ni", "Ni", "Ni", "Ni", "Ni", "Ni", "Ni", "Ni", "Ni", "Ni", "Ni", "Ni", "Ni", "Ni", "Ni", "Ni", "Ni", "Ni", "Ni", "Ni", "Ni", "Ni", "Ni", "Ni", "Ni", "Ni", "Ni", "Ni", "Ni"], "positions_angstrom": [[-0.923, -1.424, 6.257], [-6.024, -7.31, 6.257], [-6.869, -1.424, 6.257], [-3.84, -4.206, 6.33], [-4.685, 1.68, 6.33], [-9.786, -4.206, 6.33], [-6.83, -3.151, 5.5], [-7.675, 2.735, 5.5], [-5.984, -9.037, 5.5], [-8.225, 0.062, 6.574], [-2.278, 0.062, 6.574], [-7.379, -5.824, 6.574], [-6.685, 1.657, 6.729], [-4.994, -10.115, 6.729], [-5.839, -4.229, 6.729], [-4.308, -0.184, 6.825], [-9.409, -6.07, 6.825], [-3.463, -6.07, 6.825], [-2.861, -3.234, 7.735], [-3.707, 2.652, 7.735], [-8.808, -3.234, 7.735], [-0.042, -0.076, 8.11], [-5.143, -5.962, 8.11], [-5.989, -0.076, 8.11], [-7.876, 1.968, 8.535], [-6.184, -9.804, 8.535], [-7.03, -3.918, 8.535], [-3.717, -1.565, 8.486], [-8.818, -7.451, 8.486], [-2.871, -7.451, 8.486], [-6.625, 3.783, 8.735], [-4.934, -7.989, 8.735], [-5.779, -2.103, 8.735], [-2.097, -0.14, 8.731], [-7.198, -6.026, 8.731], [-8.044, -0.14, 8.731], [-4.255, -4.91, 9.685], [-5.101, 0.976, 9.685], [-10.202, -4.91, 9.685], [-1.428, -1.638, 10.174], [-6.541, -7.55, 10.14], [-7.389, -1.654, 10.142], [-2.491, -5.52, 10.451], [-3.351, 0.352, 10.452], [-8.429, -5.536, 10.424], [-5.11, -3.266, 10.456], [-5.952, 2.615, 10.459], [-4.274, -9.148, 10.43], [-3.524, -1.798, 10.677], [-8.606, -7.708, 10.66], [-9.472, -1.794, 10.661], [-8.071, 2.152, 10.684], [-6.394, -9.641, 10.669], [-7.225, -3.743, 10.662], [-0.518, -0.639, 11.72], [-5.676, -6.542, 11.671], [-6.537, -0.636, 11.672], [-2.849, -3.26, 12.165], [-3.661, 2.598, 12.189], [-8.795, -3.286, 12.122], [-4.753, -1.323, 12.362], [-5.51, 4.519, 12.357], [-3.884, -7.199, 12.351], [-7.428, 1.046, 12.386], [-1.53, 1.004, 12.349], [-6.578, -4.862, 12.358], [-4.978, -3.453, 12.605], [-5.765, 2.415, 12.615], [-4.117, -9.362, 12.548], [-2.735, -5.372, 12.61], [-3.574, 0.471, 12.624], [-8.649, -5.41, 12.545], [-1.911, -2.308, 13.749], [-7.027, -8.144, 13.771], [-8.005, -2.217, 13.712], [-4.333, -4.955, 14.014], [-5.185, 0.854, 14.062], [-10.347, -5.095, 13.7], [-6.842, 2.95, 14.398], [-5.22, -8.923, 14.306], [-6.246, -2.954, 14.299], [-2.904, -0.671, 14.328], [-8.026, -6.403, 14.385], [-8.905, -0.513, 14.367], [-5.056, -1.199, 14.472], [-5.755, 4.745, 14.477], [-4.164, -7.114, 14.463], [-7.259, 0.84, 14.512], [-1.296, 0.736, 14.455], [-6.392, -5.144, 14.486], [-9.175, -2.904, 16.137], [-12.414, -1.112, 16.411], [-11.583, -3.418, 16.183], [-10.974, -5.987, 16.429], [-15.33, 0.508, 16.186], [-14.751, -1.974, 16.212], [-13.914, -4.222, 16.273], [-13.339, -6.763, 16.204], [-12.687, -9.268, 16.282], [-17.137, -2.798, 16.258], [-16.145, -5.025, 16.126], [-15.523, -7.515, 16.642], [-14.95, -9.944, 15.689], [-9.643, -0.402, 16.282], [-18.469, -5.756, 16.681], [-17.802, -8.269, 16.175], [-12.973, 1.191, 16.725], [-8.386, -1.477, 18.046], [-11.34, 0.316, 18.04], [-10.72, -2.058, 17.977], [-10.071, -4.446, 17.962], [-14.585, 2.098, 18.042], [-13.914, -0.398, 18.102], [-13.117, -2.756, 18.032], [-12.447, -5.132, 18.021], [-11.766, -7.614, 18.001], [-16.207, -1.072, 17.99], [-15.485, -3.447, 17.998], [-14.731, -5.809, 18.046], [-14.009, -8.374, 18.076], [-13.366, -10.708, 18.081], [-17.787, -4.118, 18.114], [-17.038, -6.616, 18.132], [-16.379, -9.025, 18.131], [-9.234, -2.946, 19.748], [-12.281, -1.215, 19.748], [-11.583, -3.639, 19.748], [-10.885, -6.063, 19.748], [-15.328, 0.516, 19.748], [-14.63, -1.908, 19.748], [-13.932, -4.332, 19.748], [-13.234, -6.755, 19.748], [-12.536, -9.179, 19.748], [-16.979, -2.6, 19.748], [-16.281, -5.024, 19.748], [-15.583, -7.448, 19.748], [-14.885, -9.871, 19.748], [-9.932, -0.523, 19.748], [-18.63, -5.716, 19.748], [-17.932, -8.14, 19.748], [-12.979, 1.208, 19.748], [-8.408, -1.388, 21.481], [-11.456, 0.343, 21.481], [-10.758, -2.081, 21.481], [-10.06, -4.504, 21.481], [-14.502, 2.074, 21.481], [-13.804, -0.35, 21.481], [-13.107, -2.773, 21.481], [-12.409, -5.197, 21.481], [-11.711, -7.621, 21.481], [-16.154, -1.042, 21.481], [-15.456, -3.466, 21.481], [-14.758, -5.89, 21.481], [-14.06, -8.313, 21.481], [-13.362, -10.737, 21.481], [-17.805, -4.158, 21.481], [-17.107, -6.582, 21.481], [-16.409, -9.006, 21.481]]}, "structure_relaxed_by_DFT": {"cell_angstrom": [[-6.792, 5.886, 0.0], [-4.255, -11.772, 0.0], [0.0, 0.0, 26.981]], "elements": ["Ta", "Ta", "Ta", "N", "N", "N", "N", "N", "N", "N", "N", "N", "Ta", "Ta", "Ta", "Ta", "Ta", "Ta", "Ta", "Ta", "Ta", "N", "N", "N", "N", "N", "N", "N", "N", "N", "Ta", "Ta", "Ta", "Ta", "Ta", "Ta", "Ta", "Ta", "Ta", "N", "N", "N", "N", "N", "N", "N", "N", "N", "Ta", "Ta", "Ta", "Ta", "Ta", "Ta", "Ta", "Ta", "Ta", "N", "N", "N", "N", "N", "N", "N", "N", "N", "Ta", "Ta", "Ta", "Ta", "Ta", "Ta", "Ta", "Ta", "Ta", "N", "N", "N", "N", "N", "N", "N", "N", "N", "Ta", "Ta", "Ta", "Ta", "Ta", "Ta", "Ni", "Ni", "Ni", "Ni", "Ni", "Ni", "Ni", "Ni", "Ni", "Ni", "Ni", "Ni", "Ni", "Ni", "Ni", "Ni", "Ni", "Ni", "Ni", "Ni", "Ni", "Ni", "Ni", "Ni", "Ni", "Ni", "Ni", "Ni", "Ni", "Ni", "Ni", "Ni", "Ni", "Ni", "Ni", "Ni", "Ni", "Ni", "Ni", "Ni", "Ni", "Ni", "Ni", "Ni", "Ni", "Ni", "Ni", "Ni", "Ni", "Ni", "Ni", "Ni", "Ni", "Ni", "Ni", "Ni", "Ni", "Ni", "Ni", "Ni", "Ni", "Ni", "Ni", "Ni", "Ni", "Ni", "Ni", "Ni"], "positions_angstrom": [[-0.923, -1.424, 6.257], [-6.024, -7.31, 6.257], [-6.869, -1.424, 6.257], [-3.84, -4.206, 6.33], [-4.685, 1.68, 6.33], [-9.786, -4.206, 6.33], [-6.83, -3.151, 5.5], [-7.675, 2.735, 5.5], [-5.984, -9.037, 5.5], [-8.225, 0.062, 6.574], [-2.278, 0.062, 6.574], [-7.379, -5.824, 6.574], [-6.685, 1.657, 6.729], [-4.994, -10.115, 6.729], [-5.839, -4.229, 6.729], [-4.308, -0.184, 6.825], [-9.409, -6.07, 6.825], [-3.463, -6.07, 6.825], [-2.861, -3.234, 7.735], [-3.707, 2.652, 7.735], [-8.808, -3.234, 7.735], [-0.042, -0.076, 8.11], [-5.143, -5.962, 8.11], [-5.989, -0.076, 8.11], [-7.876, 1.968, 8.535], [-6.184, -9.804, 8.535], [-7.03, -3.918, 8.535], [-3.717, -1.565, 8.486], [-8.818, -7.451, 8.486], [-2.871, -7.451, 8.486], [-6.625, 3.783, 8.735], [-4.934, -7.989, 8.735], [-5.779, -2.103, 8.735], [-2.097, -0.14, 8.731], [-7.198, -6.026, 8.731], [-8.044, -0.14, 8.731], [-4.255, -4.91, 9.685], [-5.101, 0.976, 9.685], [-10.202, -4.91, 9.685], [-1.451, -1.668, 10.12], [-6.556, -7.564, 10.113], [-7.4, -1.668, 10.112], [-2.486, -5.534, 10.448], [-3.342, 0.348, 10.46], [-8.429, -5.546, 10.446], [-5.118, -3.262, 10.468], [-5.963, 2.618, 10.48], [-4.28, -9.149, 10.448], [-3.53, -1.8, 10.667], [-8.623, -7.706, 10.665], [-9.474, -1.802, 10.652], [-8.08, 2.135, 10.669], [-6.394, -9.65, 10.668], [-7.228, -3.757, 10.663], [-0.553, -0.672, 11.654], [-5.676, -6.553, 11.639], [-6.534, -0.649, 11.644], [-2.858, -3.293, 12.122], [-3.688, 2.584, 12.161], [-8.8, -3.301, 12.096], [-4.739, -1.308, 12.35], [-5.545, 4.556, 12.347], [-3.878, -7.192, 12.33], [-7.423, 1.041, 12.356], [-1.482, 1.001, 12.334], [-6.561, -4.861, 12.346], [-4.972, -3.448, 12.611], [-5.793, 2.423, 12.626], [-4.1, -9.367, 12.558], [-2.731, -5.385, 12.591], [-3.566, 0.479, 12.622], [-8.647, -5.406, 12.577], [-1.939, -2.278, 13.677], [-7.016, -8.159, 13.708], [-7.966, -2.215, 13.652], [-4.31, -4.947, 13.977], [-5.178, 0.89, 14.039], [-10.27, -5.015, 13.807], [-6.901, 2.965, 14.41], [-5.196, -8.891, 14.296], [-6.206, -2.932, 14.294], [-2.864, -0.617, 14.301], [-8.001, -6.438, 14.396], [-8.892, -0.518, 14.336], [-5.026, -1.177, 14.468], [-5.772, 4.768, 14.464], [-4.133, -7.104, 14.44], [-7.26, 0.829, 14.486], [-1.259, 0.781, 14.447], [-6.367, -5.129, 14.475], [-9.147, -2.853, 16.221], [-12.278, -1.026, 16.447], [-11.55, -3.369, 16.208], [-10.913, -5.942, 16.454], [-15.262, 0.589, 16.229], [-14.618, -1.864, 16.223], [-13.873, -4.184, 16.32], [-13.273, -6.721, 16.204], [-12.523, -9.205, 16.241], [-16.961, -2.704, 16.327], [-16.123, -5.01, 16.157], [-15.465, -7.45, 16.658], [-14.822, -9.84, 15.633], [-9.64, -0.395, 16.307], [-18.448, -5.717, 16.677], [-17.771, -8.202, 16.172], [-12.894, 1.272, 16.702], [-8.322, -1.439, 18.06], [-11.289, 0.4, 18.067], [-10.66, -2.005, 18.019], [-10.014, -4.401, 17.994], [-14.507, 2.14, 18.056], [-13.82, -0.322, 18.101], [-13.061, -2.683, 18.044], [-12.393, -5.076, 18.036], [-11.697, -7.571, 18.013], [-16.124, -1.005, 18.014], [-15.414, -3.379, 18.017], [-14.679, -5.756, 18.057], [-13.939, -8.348, 18.05], [-13.293, -10.651, 18.072], [-17.72, -4.084, 18.113], [-16.987, -6.562, 18.132], [-16.318, -8.956, 18.138], [-9.169, -2.891, 19.775], [-12.216, -1.16, 19.775], [-11.518, -3.584, 19.775], [-10.82, -6.008, 19.775], [-15.263, 0.571, 19.775], [-14.565, -1.853, 19.775], [-13.867, -4.276, 19.775], [-13.169, -6.7, 19.775], [-12.471, -9.124, 19.775], [-16.914, -2.545, 19.775], [-16.216, -4.969, 19.775], [-15.518, -7.392, 19.775], [-14.82, -9.816, 19.775], [-9.867, -0.468, 19.775], [-18.565, -5.661, 19.775], [-17.867, -8.085, 19.775], [-12.914, 1.263, 19.775], [-8.343, -1.333, 21.509], [-11.39, 0.398, 21.509], [-10.692, -2.026, 21.509], [-9.994, -4.449, 21.509], [-14.437, 2.129, 21.509], [-13.739, -0.295, 21.509], [-13.041, -2.718, 21.509], [-12.343, -5.142, 21.509], [-11.645, -7.566, 21.509], [-16.088, -0.987, 21.509], [-15.39, -3.411, 21.509], [-14.692, -5.834, 21.509], [-13.994, -8.258, 21.509], [-13.296, -10.682, 21.509], [-17.74, -4.103, 21.509], [-17.042, -6.527, 21.509], [-16.344, -8.95, 21.509]]}, "run_times": ["search of a film's placings with PET-MAD (158 atoms): 195 s on 16 vCPUs (AMD EPYC).", "r²SCAN+rVV10 relaxation of a slab (158 atoms): 1,025 s on 60 vCPUs (AMD EPYC).", "r²SCAN+rVV10 relaxation of a slab, 4 runs (68 to 90 atoms): 76 to 2,902 s each on 16 vCPUs (AMD EPYC, Intel Xeon)."]}